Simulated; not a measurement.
{"formula": "CrSi", "space_group": "P2_13", "property": "relaxed structure and ground state", "method": {"name": "vdW-DF2", "program": "VASP 6.6.1", "in_general": "The crystal is relaxed with density functional theory in VASP, a plane-wave PAW code, using vdW-DF2, a nonlocal van der Waals functional, with spin. DFT starts from a learned potential's guess (PET-MAD or PET-OMat) where that lies near the starting structure, and from the starting structure too where the guess goes far. A few collinear magnetic orders are tried wherever a moment survives, and the relaxation keeps the starting symmetry unless such an order lowers it. All this is at 0 K, for perfectly ordered crystals, without zero-point energy, spin–orbit coupling or a Hubbard U. VASP gives the energies, forces and stresses, and our own optimiser moves the atoms and the cell, with the stress corrected for the finite cutoff.", "caveats": ["This functional's exchange is a GGA's, which makes a magnetic insulator's gap far too narrow, or closes it. In our test rev-vdW-DF2 gave NiCl₂ 1.0 eV, where HSE06 gave 4.2."]}, "notes": ["This functional's exchange is a GGA's, which makes a magnetic insulator's gap far too narrow, or closes it. In our test rev-vdW-DF2 gave NiCl₂ 1.0 eV, where HSE06 gave 4.2."], "caution": "Some of these results are doubtful; see the notes after them.", "values": {"volume_Å3_per_atom": 12.79, "density_g_per_cm3": 5.2, "formation_energy_eV_per_atom": 0.049, "band_gap_eV": 0.0, "magnetic_order": "ferromagnetic", "net_spin_moment_μB_per_formula_unit": 0.51, "largest_atomic_spin_moment_μB": 0.49}, "structure": {"cell": {"a": 4.677}, "sites": [["Cr", "4a", 0.1135, 0.1135, 0.1135], ["Si", "4a", 0.4034, 0.4034, 0.4034]], "relaxed_in": "vdW-DF2", "starting_structure": "a measured one from the Crystallography Open Database", "before_relaxation": {"space_group": "P2_13", "cell": {"a": 4.62}, "sites": [["Cr", "4a", 0.114, 0.114, 0.114], ["Si", "4a", 0.404, 0.404, 0.404]]}}, "measured": ["Measured at an unlisted temperature: a = 4.620 Å (Arkiv foer Kemi, Mineralogi och Geologi, A 11, 1, 1934; COD 1010034). Cells that old were often given in kX units, and so may be 0.2% too short. The relaxed volume is 3.8% larger. In the measured cell, the relaxed fractional coordinates put every atom within 0.01 Å of its measured place."], "notes_on_the_results": {"notes": ["Relaxed CrSi: space group P2_13, 8 atoms in the primitive cell, 12.79 Å³ per atom, 5.20 g/cm³", "Neighbours: Cr has 7 Si (1 at 2.35, 3 at 2.47 and 3 at 2.61 Å) and 6 Cr at 2.87 Å. Si has 7 Cr (1 at 2.35, 3 at 2.47 and 3 at 2.61 Å). The shortest Si–Si distance is 2.89 Å.", "Formation energy: 0.049 eV per atom, from antiferromagnetic bcc Cr (space group Im-3m) and Si (space group Fd-3m).", "Magnetism: undecided, since the lowest states are too close to rank with confidence. One has opposed spins and no net moment, and the results here are for another, which is ferromagnetic, with a net moment of 0.51 μB per formula unit (μ₀M = 0.232 T). The moments within atomic spheres, whose radii are about 0.4 of each atom's shortest bond and so grow with it, are Cr 0.49 μB. DFT often gives a metal weak moments that the real one lacks, so these may not be real.", "This is the lowest state found from 15 collinear starts. On the structure relaxed from parallel spins, rougher runs with fewer k-points give the states these energies in meV per Cr, by the share of Cr–Cr pairs that are opposed: 1/3 at 2.87 Å and 2/3 at 4.26 Å (0.3 μB on Cr), −0.4; none at 2.87 Å and all at 4.26 Å (0.3 μB on only half of the Cr), −0.2; all at 2.87 Å and all at 4.26 Å (0.3 μB on only half of the Cr), −0.2; parallel, 0. With each relaxed and with the full k-points, the best other state lies 0.7 meV per Cr higher. The list leaves out the state without moments, which lies at +3.2.", "Band gap (vdW-DF2): none, so it is a metal. The density of states at the Fermi level, averaged over about 0.1 eV, is 1.08 per eV per atom. Its spin polarisation is 15%, in favour of the majority spin."]}, "run_times": {"this_calculation": ["VASP, vdW-DF2 single point, 12 runs (8 atoms): from 23 s (250 k-points, light settings) to 2.4 min (250 k-points, spin-polarised, light settings) on 16 vCPUs (AMD EPYC), summing to 12 min.", "VASP, vdW-DF2 single point, 10 runs (16 atoms, spin-polarised): from 2.9 min to 6.8 min (both of those: 128 k-points, light settings) on 32 vCPUs, summing to 42 min.", "The learned potential PET-OMat, finite-difference Hessian to precondition DFT's relaxation, 6 runs: from 8 s to 15 s (both of those: 8 atoms) on 4 vCPUs (Intel Xeon), summing to 58 s.", "VASP, vdW-DF2 relaxation, 5 runs (8 atoms, 250 k-points): from 42 s (3 steps) to 4.0 min (spin-polarised, 6 steps) on 16 vCPUs (AMD EPYC), summing to 13 min.", "VASP, vdW-DF2 relaxation (16 atoms, 216 k-points, spin-polarised, 3 steps): 15 min on 32 vCPUs (Intel Xeon).", "VASP, vdW-DF2 single point with band energies (8 atoms, 432 k-points, bands at 69 k-points, spin-polarised): 2.2 min on 16 vCPUs (AMD EPYC).", "Together these used 38 vCPU-hours."]}}